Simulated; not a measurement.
{"formula": "CsTa3O6(SeO3)2", "space_group": "P-3m1", "property": "surface energy and band edges", "of": {"face": "(0 0 0 1)", "termination": "half a plane of Cs, with 3 O at 1.88 Å beneath it as cut"}, "method": {"name": "r²SCAN on a slab, with HSE06 for the band edges that are marked so", "program": "dft", "known_error": "In our tests on ten faces, ionisation energies were on average 0.4 eV off in HSE06 and 0.8 in r²SCAN, and up to 1.1 and 1.7 too low (MgO), and seven faces' affinities 0.3 and 0.4 eV off on average, and up to 0.9 and 1.2; the surface energy is untested."}, "notes": ["The cut leaves half of one plane on each side, and a face that ends in a whole plane can have very different values.", "The cut breaks 22.5 Cs–O (3.35 Å) bonds per nm², for the two new faces together.", "The slab is bare and stoichiometric. A learned potential (PET-OMat) chose its cut and starting positions, from which r²SCAN relaxed it, with its middle held. A reconstruction may have been missed.", "The values leave out spin–orbit coupling.", "The remaining notes are on the crystal's structure and ground state.", "In a wide-gap oxide of Ti, V, Nb, Ta, Mo or W, the gap in r²SCAN is typically 0 to 15% below the measured edge of absorption, by our tests."], "values": {"surface_energy_J_per_m2": 0.23, "ionisation_energy_eV": 5.64, "electron_affinity_eV": 2.47, "ionisation_energy_hse06_eV": 6.4, "electron_affinity_hse06_eV": 2.22, "gap_at_face_eV": 3.16, "tensile_surface_stress_averaged_over_directions_N_per_m": -0.2, "outer_atoms_move_out_from_slab_middle_A": {"Cs": -0.45}}, "structure": {"cell": {"a": 5.549, "c": 10.662}, "sites": [["Cs", "1a", 0, 0, 0], ["Ta", "1b", 0, 0, 0.5], ["Ta", "2d", "1/3", "2/3", 0.3016], ["Se", "2d", "1/3", "2/3", 0.7501], ["O", "6i", 0.1658, 0.8342, 0.3918], ["O", "6i", 0.4925, 0.5075, 0.8233]], "relaxed_in": "r²SCAN", "starting_structure": "a measured one from the Crystallography Open Database", "slab": {"atoms": 72, "thickness_A": 21.3, "surface_cell": {"a": 5.55, "b": 9.61, "gamma": 90.0}}}, "ground_state": {"method": "r²SCAN", "program": "dft", "energy_above_hull_meV_per_atom": 0, "magnetic_order": "none"}, "run_times": {"this_property": ["The learned potential PET-OMat, first guess at the structure, which DFT may not use (18 atoms): 12 s on 4 vCPUs (AMD EPYC).", "The learned potential PET-OMat, screening and relaxations of candidate slabs, 2 runs (at most 128 atoms): 3.5 min (1 face) and 10 min (12 faces) on 16 vCPUs (AMD EPYC).", "r²SCAN relaxation in a fixed cell, 4 runs (6 k-points, cell with vacuum): from 31 s (36 atoms, 5 steps) to 78 s (90 atoms, 11 steps) on 16 vCPUs (Intel Xeon), summing to 3.4 min.", "r²SCAN single point, 5 runs: from 15 s (36 atoms, 12 k-points, cell with vacuum) to 1.7 min (90 atoms, 8 k-points, cell with vacuum) on 16 vCPUs, summing to 3.5 min.", "r²SCAN single point, 3 runs: from 18 s (18 atoms, 56 k-points) to 51 s (54 atoms, 3 k-points, cell with vacuum) on 4 vCPUs (Intel Xeon), summing to 1.9 min.", "r²SCAN single point with band energies, 2 runs (bands at 18 k-points, cell with vacuum): 61 s (72 atoms, 12 k-points) and 1.8 min (90 atoms, 8 k-points) on 16 vCPUs (Intel Xeon).", "r²SCAN single point with band energies (18 atoms, 36 k-points, bands at 1 k-point): 5 s on 4 vCPUs (Intel Xeon).", "HSE06 single point with band energies (18 atoms, 36 k-points, bands at 1 k-point): 22 s on 16 vCPUs (Intel Xeon).", "HSE06 single point, 2 runs (cell with vacuum): 50 s (36 atoms, 6 k-points) and 68 s (54 atoms, 3 k-points) on 16 vCPUs.", "Together these used 6.9 vCPU-hours.", "These runs were for 2 cuts of its faces together."]}}